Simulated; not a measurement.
{"material": "amorphous SiO₂/largely crystalline HfO₂ with an oxide layer of 75% Tl and 25% Al", "family": "dipole layers between amorphous silica and largely crystalline hafnia", "design": {"dopant": "Al", "codopant": "Tl", "share": 75}, "added_cations_1e14_per_cm2": {"Al": 1.81, "Tl": 5.44}, "method": "Learned potentials made this structure. NEP89 quenched the two films, and PET-MAD relaxed them, and then, with every mass set to 25 u, melted the middle of the stack at 5000 K, held it at 3200 K for 4.5 ps, cooled it to 1400 K in 9 ps and then to 100 K, and relaxed it. r²SCAN at 500 eV (PAW, Γ point, dipole correction) then relaxed it for up to 12 steps, towards 0.12 eV/Å. Atoms tagged 0 stayed where the potentials put them, and those tagged 2 moved as one body. The undoped stacks' and crystalline oxides' values were calculated beforehand in the DFT code, with the same PAW files. A threshold shift is the vacuum step of a blank, which is the same stack with a layer of HfO₂, less this stack's.", "check_against_measurements": "This method missed its check: for six elements, differences between mean shifts were 0.32 V off, where 0.25 was allowed and predicting no change gives 0.44. That supports a large change's direction, and not its size. The other quantities are unchecked. Measured with Al alone, in other stacks: +40 mV for each 10¹⁴/cm² (Suarez-Segovia et al., IEEE Electron Device Letters), and +0.12 V for 0.56 nm of its oxide (Zheng et al., IEEE Transactions on Electron Devices, 2022). No measured shift was compared for Tl.", "limits": "There is no silicon channel, gate metal or fixed charge, and the layer was put at the interface by hand. The potentials have no explicit long-range electrostatics. PET-MAD's energies favour large dipoles more than r²SCAN's do, so it probably exaggerates differences between layers. The slab's free faces can set its gap. The melt's height is fixed by an assumed volume for each oxide, which the added thickness mostly repeats.", "note": "This is one small glass. Its step scatters from glass to glass by 0.6 to 1.2 V, depending on the layer, so only the mean of many is a prediction. A state's shares are as the DFT code divides it among the atoms, and another division would give other shares.", "zero_of_the_shifts": "The blank only adds HfO₂ to HfO₂, which should shift nothing, yet its vacuum step lies 0.26 ± 0.05 V from that of the stack with no layer, for an unknown cause. So the zero of these shifts is unsure by about that much, and those from the blank were mostly more negative than the measured ones.", "threshold_shift_of_all_cells_V": {"mean": -1.077, "standard_error": 0.091, "cells": 123, "mean_from_the_stack_with_no_layer": -0.815}, "r2SCAN": {"vacuum_step_hafnia_less_silica_eV": -1.813, "slab_gap_eV": 2.549, "highest_filled_state_shares": {"Si": 0.04, "O": 0.58, "Hf": 0.0, "Tl": 0.38, "Al": 0.0}, "lowest_empty_state_shares": {"Si": 0.0, "O": 0.47, "Hf": 0.52, "Tl": 0.01, "Al": 0.0}, "threshold_shift_V": 0.652, "largest_force_left_eV_per_angstrom": 0.116, "dopants": {"Al": {"effective_coordination_number": 3.96, "oxygen_bond_angstrom": 1.759, "share_of_its_oxygens_on_Si": 0.12, "share_of_its_oxygens_on_Hf": 0.88}, "Tl": {"effective_coordination_number": 3.59, "oxygen_bond_angstrom": 2.703, "share_of_its_oxygens_on_Si": 0.75, "share_of_its_oxygens_on_Hf": 0.35}}, "Si_O_Si_bridges": 44, "oxygens_on_one_Si": 8, "O_O_bonds": 0}, "structure_from_the_learned_potentials": {"cell_angstrom": [10.5, 10.5, 30.0], "elements": "Si Si O O Si O Si O Si Si O O O O O O Si O O Si O O Si O O O O O Si O O O O Si O O Si Si O O Si O Si Si O O Si Si O O O O O O Si O O O O O O O Si O O Si O Si Si O O Si O O O O O O Hf O Hf O O O Hf O O O O O O O Hf O O Hf O O O Hf O Hf Hf Hf Hf O Hf O Hf Hf O Hf O O O O O Hf O O Hf Hf O O Hf Hf O O O O O O O O O Hf Hf O O O Hf O Hf Hf Tl Al O Tl Tl Tl Al O O O Tl O O Tl", "tags": "01010000111000011101111001001111111001100001110001010110001110011110111022211112211121111122122211112122122121122121211221212111121112221121111211111111111111", "positions_angstrom": [[4.026, 0.804, 6.41], [8.306, 5.072, 15.826], [7.85, 9.579, 5.563], [7.976, 6.574, 10.086], [6.425, 9.243, 6.321], [7.815, 1.216, 8.777], [9.622, 6.257, 6.239], [5.628, 2.714, 9.057], [5.217, 6.587, 12.055], [2.462, 2.749, 10.881], [1.082, 5.678, 11.986], [0.784, 2.546, 5.719], [5.471, 4.987, 5.77], [0.204, 5.222, 5.538], [9.85, 6.064, 7.857], [3.634, 9.885, 12.161], [7.18, 2.538, 9.469], [2.103, 9.941, 9.85], [6.724, 6.075, 7.831], [7.143, 5.474, 9.249], [10.254, 4.514, 9.974], [3.406, 3.939, 10.328], [0.078, 4.474, 11.562], [9.876, 7.841, 5.892], [8.093, 5.905, 5.729], [6.37, 5.355, 12.223], [2.8, 4.302, 5.658], [1.184, 4.244, 7.731], [7.599, 4.602, 12.968], [7.308, 2.291, 11.038], [1.627, 6.21, 9.496], [2.02, 1.981, 9.535], [7.081, 3.106, 13.374], [4.678, 4.027, 9.34], [5.67, 5.17, 9.886], [3.598, 0.368, 7.943], [8.024, 10.09, 8.687], [2.152, 6.506, 11.044], [5.96, 7.764, 11.181], [4.524, 2.376, 6.253], [1.084, 0.961, 6.022], [5.212, 10.276, 5.937], [9.383, 9.387, 6.133], [7.598, 7.932, 10.98], [9.13, 4.464, 12.319], [3.484, 1.916, 11.761], [1.238, 4.073, 6.119], [2.177, 0.593, 8.732], [4.113, 4.438, 7.91], [5.767, 0.874, 12.683], [6.049, 7.687, 5.922], [3.73, 6.253, 11.397], [2.629, 0.649, 5.541], [8.02, 9.297, 10.104], [7.181, 1.685, 12.544], [6.734, 9.429, 7.923], [9.28, 9.691, 7.738], [1.032, 0.646, 7.609], [7.84, 3.986, 9.081], [1.103, 3.172, 11.702], [1.887, 8.019, 11.492], [10.432, 10.447, 5.44], [4.257, 4.004, 6.353], [8.42, 0.8, 12.954], [7.698, 5.396, 14.369], [2.159, 9.602, 11.462], [1.06, 10.382, 12.307], [0.467, 5.274, 8.751], [4.139, 0.826, 12.745], [8.29, 8.024, 12.401], [3.726, 1.218, 14.229], [6.55, 6.152, 6.236], [5.568, 9.724, 23.748], [8.034, 8.305, 22.405], [3.019, 9.848, 23.861], [8.819, 3.551, 15.983], [3.398, 2.448, 16.786], [0.415, 0.977, 21.96], [10.1, 2.182, 16.725], [0.042, 9.876, 23.904], [9.87, 1.301, 23.551], [6.681, 10.086, 20.179], [0.252, 8.116, 21.772], [6.725, 3.39, 19.801], [9.637, 4.639, 23.418], [9.194, 5.366, 18.692], [1.432, 10.014, 20.176], [0.87, 3.962, 17.399], [6.66, 1.103, 18.105], [2.887, 10.252, 16.314], [3.13, 6.506, 23.789], [8.058, 4.453, 22.234], [5.64, 1.434, 19.725], [0.634, 2.964, 23.698], [8.503, 6.331, 23.879], [6.79, 9.91, 22.178], [1.164, 6.693, 19.416], [3.417, 8.239, 18.684], [7.483, 6.042, 20.368], [0.289, 5.828, 17.478], [5.598, 1.249, 21.942], [5.201, 8.642, 19.477], [4.273, 8.188, 23.299], [1.963, 2.96, 22.172], [0.102, 8.508, 19.568], [2.786, 8.215, 21.885], [1.675, 9.911, 22.255], [9.342, 2.57, 21.271], [4.325, 1.001, 23.552], [0.009, 1.447, 19.963], [4.935, 7.052, 13.58], [9.695, 7.98, 23.456], [0.443, 6.391, 23.76], [8.967, 8.072, 18.461], [2.864, 4.753, 21.944], [5.389, 5.03, 21.728], [5.851, 1.692, 24.56], [5.154, 4.722, 19.794], [9.356, 10.267, 19.717], [8.721, 2.911, 24.26], [6.999, 6.28, 22.361], [2.488, 3.167, 18.362], [8.109, 0.821, 22.83], [6.577, 8.59, 18.002], [4.393, 4.888, 23.453], [7.526, 6.674, 18.416], [9.511, 6.151, 16.04], [2.071, 6.48, 16.842], [1.538, 2.864, 20.212], [3.549, 2.965, 23.622], [4.252, 0.018, 19.264], [5.46, 8.199, 21.526], [3.329, 5.072, 18.853], [5.622, 6.717, 23.736], [2.803, 1.097, 22.03], [1.757, 6.415, 22.191], [8.014, 10.115, 18.213], [5.466, 6.553, 18.996], [6.081, 4.244, 24.24], [9.037, 0.471, 16.792], [2.43, 10.1, 18.181], [0.21, 4.94, 21.752], [8.641, 4.025, 20.133], [6.91, 2.758, 23.32], [4.649, 5.344, 15.243], [2.711, 6.68, 18.443], [0.957, 1.766, 15.403], [6.745, 8.68, 14.169], [9.944, 0.918, 10.947], [6.007, 2.02, 15.806], [2.643, 1.35, 15.577], [4.239, 2.873, 19.549], [9.371, 2.6, 18.753], [0.907, 8.904, 17.854], [2.417, 8.24, 14.78], [1.236, 1.363, 18.172], [7.092, 5.473, 16.868], [9.881, 9.57, 13.966]]}, "structure_after_r2SCAN": {"cell_angstrom": [10.5, 10.5, 30.0], "elements": "Si Si O O Si O Si O Si Si O O O O O O Si O O Si O O Si O O O O O Si O O O O Si O O Si Si O O Si O Si Si O O Si Si O O O O O O Si O O O O O O O Si O O Si O Si Si O O Si O O O O O O Hf O Hf O O O Hf O O O O O O O Hf O O Hf O O O Hf O Hf Hf Hf Hf O Hf O Hf Hf O Hf O O O O O Hf O O Hf Hf O O Hf Hf O O O O O O O O O Hf Hf O O O Hf O Hf Hf Tl Al O Tl Tl Tl Al O O O Tl O O Tl", "tags": "01010000111000011101111001001111111001100001110001010110001110011110111022211112211121111122122211112122122121122121211221212111121112221121111211111111111111", "positions_angstrom": [[4.026, 0.804, 6.41], [8.632, 4.796, 15.957], [7.85, 9.579, 5.563], [7.973, 6.565, 10.091], [6.425, 9.243, 6.321], [7.815, 1.216, 8.777], [9.622, 6.257, 6.239], [5.628, 2.714, 9.057], [5.25, 6.567, 12.157], [2.481, 2.737, 10.938], [1.11, 5.659, 12.003], [0.784, 2.546, 5.719], [5.471, 4.987, 5.77], [0.204, 5.222, 5.538], [9.85, 6.064, 7.857], [3.66, 9.891, 12.055], [7.186, 2.546, 9.459], [2.067, 9.904, 9.814], [6.724, 6.075, 7.831], [7.144, 5.469, 9.245], [10.248, 4.533, 9.985], [3.437, 3.907, 10.361], [0.091, 4.471, 11.566], [9.876, 7.841, 5.892], [8.093, 5.905, 5.729], [6.438, 5.36, 12.39], [2.8, 4.302, 5.658], [1.184, 4.244, 7.731], [7.669, 4.54, 13.072], [7.362, 2.333, 11.034], [1.659, 6.171, 9.514], [2.07, 1.944, 9.598], [7.094, 3.046, 13.409], [4.684, 4.026, 9.344], [5.69, 5.15, 9.928], [3.598, 0.368, 7.943], [8.024, 10.09, 8.687], [2.193, 6.473, 11.062], [5.989, 7.735, 11.268], [4.524, 2.376, 6.253], [1.084, 0.961, 6.022], [5.212, 10.276, 5.937], [9.383, 9.387, 6.133], [7.618, 7.921, 10.986], [9.16, 4.432, 12.349], [3.419, 1.967, 11.961], [1.238, 4.073, 6.119], [2.177, 0.593, 8.732], [4.113, 4.438, 7.91], [5.78, 0.862, 12.556], [6.049, 7.687, 5.922], [3.767, 6.221, 11.483], [2.629, 0.649, 5.541], [8.008, 9.288, 10.106], [7.198, 1.665, 12.512], [6.734, 9.429, 7.923], [9.28, 9.691, 7.738], [1.032, 0.646, 7.609], [7.845, 3.988, 9.051], [1.095, 3.164, 11.703], [1.927, 7.989, 11.484], [10.432, 10.447, 5.44], [4.257, 4.004, 6.353], [8.4, 0.742, 12.951], [7.911, 5.172, 14.547], [2.17, 9.572, 11.421], [1.081, 10.34, 12.288], [0.467, 5.274, 8.751], [4.17, 0.777, 12.75], [8.346, 8.011, 12.393], [3.897, 0.942, 14.309], [6.55, 6.152, 6.236], [6.013, 9.436, 23.966], [8.478, 8.017, 22.623], [3.463, 9.559, 24.079], [9.12, 3.257, 16.112], [3.785, 2.206, 16.944], [0.868, 0.696, 22.181], [10.446, 1.944, 16.935], [0.486, 9.587, 24.122], [10.314, 1.013, 23.769], [7.121, 9.803, 20.392], [0.694, 7.814, 21.989], [7.159, 3.127, 20.036], [10.082, 4.35, 23.636], [9.622, 5.08, 18.864], [1.87, 9.719, 20.398], [1.258, 3.682, 17.596], [7.078, 0.816, 18.312], [3.316, 10.012, 16.523], [3.574, 6.217, 24.007], [8.503, 4.165, 22.452], [6.068, 1.143, 19.924], [1.078, 2.676, 23.916], [8.947, 6.042, 24.097], [7.234, 9.621, 22.396], [1.571, 6.404, 19.586], [3.859, 7.929, 18.877], [8.021, 5.799, 20.619], [0.68, 5.548, 17.607], [6.042, 0.96, 22.16], [5.628, 8.344, 19.694], [4.718, 7.899, 23.517], [2.408, 2.672, 22.39], [0.536, 8.22, 19.775], [3.23, 7.926, 22.103], [2.119, 9.622, 22.473], [9.804, 2.303, 21.508], [4.77, 0.713, 23.77], [0.459, 1.165, 20.186], [4.964, 7.036, 13.687], [10.14, 7.692, 23.674], [0.887, 6.102, 23.978], [9.405, 7.79, 18.656], [3.308, 4.464, 22.162], [5.837, 4.731, 21.935], [6.295, 1.403, 24.778], [5.552, 4.41, 20.004], [9.795, 9.988, 19.935], [9.165, 2.622, 24.478], [7.444, 5.991, 22.579], [2.896, 2.891, 18.545], [8.553, 0.532, 23.048], [6.999, 8.304, 18.224], [4.837, 4.6, 23.671], [7.96, 6.389, 18.64], [9.911, 5.794, 16.139], [2.47, 6.201, 17.005], [1.992, 2.582, 20.433], [3.994, 2.677, 23.84], [4.686, -0.28, 19.476], [5.89, 7.933, 21.752], [3.752, 4.803, 19.036], [6.066, 6.429, 23.954], [3.248, 0.808, 22.248], [2.201, 6.126, 22.409], [8.446, 9.822, 18.442], [5.937, 6.257, 19.293], [6.526, 3.955, 24.458], [9.44, 0.206, 17.023], [2.87, 9.816, 18.39], [0.65, 4.661, 21.97], [9.092, 3.763, 20.359], [7.355, 2.47, 23.538], [4.982, 5.148, 15.264], [3.101, 6.397, 18.609], [1.304, 1.497, 15.643], [6.826, 8.788, 14.093], [9.955, 0.922, 10.949], [6.429, 1.59, 15.915], [2.995, 1.094, 15.778], [4.662, 2.571, 19.709], [9.809, 2.328, 18.988], [1.348, 8.624, 18.073], [2.672, 8.089, 14.857], [1.679, 1.082, 18.401], [7.504, 5.219, 17.08], [10.028, 9.479, 13.951]]}, "run_times": ["melt and quench of 2 cells with the learned potential PET-MAD, 64 runs (158 atoms): 2,006 to 5,754 s each on 4 vCPUs (AMD EPYC, Intel Xeon).", "r²SCAN relaxation, 123 runs (158 atoms): 98 to 1,261 s each on 16 vCPUs (AMD EPYC, Intel Xeon).", "HSE06 single point, 4 runs (158 atoms): 378 to 661 s each on 16 vCPUs (AMD EPYC, Intel Xeon)."]}